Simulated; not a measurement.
{"formula": "CaPdZnSi2", "space_group": "I-4m2", "property": "plasma frequency and Fermi velocity", "method": {"name": "r²SCAN", "program": "The DFT code and BoltzTraP2 26.3.1", "known_error": "In our tests on 28 metals, its plasma frequencies missed the measured ones by 13% in the median and were mostly too high, most of all in the magnets Fe and FeSn, at 1.7 and 2.6 times the measured."}, "notes": ["BoltzTraP2 interpolated the bands from 210 irreducible k-points. The sums over the Fermi surface are at 300 K, without spin–orbit coupling. The plasma frequency is Drude's, unscreened. All electrons are taken to have one mean free path λ, which isn't calculated. Correlations that make electrons heavier are left out."], "values": {"plasma_frequency_eV": 5.28, "rms_fermi_velocity_1e5_m_per_s": 8.46, "resistivity_times_mean_free_path_1e-16_ohm_m2": 15.2, "lowest_plasma_frequency_eV": 5.14, "highest_plasma_frequency_eV": 5.56, "resistivity_times_mean_free_path_along_best_axis_1e-16_ohm_m2": 13.3, "resistivity_times_mean_free_path_along_worst_axis_1e-16_ohm_m2": 16.3}, "structure": {"cell": {"a": 4.109, "c": 10.266}, "sites": [["Ca", "2a", 0, 0, 0], ["Pd", "2c", 0, 0.5, 0.25], ["Zn", "2d", 0, 0.5, 0.75], ["Si", "4e", 0, 0, 0.3859]], "relaxed_in": "r²SCAN", "starting_structure": "a calculated one from the Open Quantum Materials Database"}, "ground_state": {"method": "r²SCAN", "program": "dft", "energy_above_hull_meV_per_atom": 0, "magnetic_order": "none"}, "notes_on_the_results": {"notes": ["The plasma frequency is 5.14 eV in the ab plane and 5.56 along c, with a root mean square of 5.28. On their own k-mesh, these sums have 0.26 states per eV and atom at the Fermi level.", "The resistivity times λ is 16.3 × 10⁻¹⁶ Ω m² in the ab plane and 13.3 along c, with a harmonic mean of 15.2."]}, "run_times": {"this_property": ["r²SCAN single point with band energies, 3 runs (5 atoms, 512 k-points): from 13 s (bands at 89 k-points) to 21 s (bands at 320 k-points) on 4 vCPUs (AMD EPYC), summing to 54 s.", "BoltzTraP2, band interpolation and Boltzmann transport, 2 runs (5 atoms, 3 bands): 11 s (89 irreducible k-points) and 11 s (210 irreducible k-points) on 4 vCPUs (AMD EPYC).", "Together these used 5.1 vCPU-minutes."]}}